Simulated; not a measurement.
{"formula": "Ba8Rh3Ag2", "space_group": "C2/m", "property": "plasma frequency and Fermi velocity", "method": {"name": "r²SCAN", "program": "The DFT code and BoltzTraP2 26.3.1", "known_error": "In our tests on 28 metals, its plasma frequencies missed the measured ones by 13% in the median and were mostly too high, most of all in the magnets Fe and FeSn, at 1.7 and 2.6 times the measured."}, "notes": ["BoltzTraP2 interpolated the bands from 105 irreducible k-points. The sums over the Fermi surface are at 300 K, without spin–orbit coupling. The plasma frequency is Drude's, unscreened. All electrons are taken to have one mean free path λ, which isn't calculated. Correlations that make electrons heavier are left out.", "These are the figures of the magnetic order that is given, and can change much with that order.", "The remaining notes are on the crystal's structure and ground state.", "r²SCAN can give a metal moments that are too large, or that the real one lacks, and can choose the wrong order."], "caution": "The crystal's structure or ground state is in some doubt; see the notes after the results.", "structure": {"cell": {"a": 15.309, "b": 9.145, "c": 7.772, "beta": 90.92}, "sites": [["Ba", "4i", 0.1076, 0, 0.3319], ["Ba", "4i", 0.3884, 0, 0.6396], ["Ba", "8j", 0.1105, 0.2392, 0.8301], ["Rh", "2a", 0, 0, 0], ["Rh", "4h", 0, 0.261, 0.5], ["Ag", "4i", 0.255, 0, 0.9999]], "relaxed_in": "r²SCAN", "starting_structure": "a calculated one from the Alexandria database"}, "values": {"plasma_frequency_eV": 1.78, "rms_fermi_velocity_1e5_m_per_s": 3.02, "resistivity_times_mean_free_path_1e-16_ohm_m2": 52.7, "lowest_plasma_frequency_eV": 1.61, "highest_plasma_frequency_eV": 1.94, "resistivity_times_mean_free_path_along_best_axis_1e-16_ohm_m2": 44.4, "resistivity_times_mean_free_path_along_worst_axis_1e-16_ohm_m2": 59.3, "spin_polarisation_of_current_percent": 13}, "ground_state": {"method": "r²SCAN", "program": "dft", "energy_above_hull_meV_per_atom": 46, "magnetic_order": "ferromagnetic", "kind_of_order_is_decided_in_this_method": false}, "notes_on_the_results": {"notes": ["The plasma frequency is 1.94 eV at 25° from the normal to the ab plane, 1.77 along [10−1] and 1.61 along b, with a root mean square of 1.78.", "The resistivity times λ is 44.4 × 10⁻¹⁶ Ω m² at 10° from the normal to the ab plane, 56.8 at 10° from a and 59.3 along b, with a harmonic mean of 52.7.", "The mean plasma frequency is 1.34 eV for the majority spin and 1.17 eV for the minority spin, which add in squares. In these sums the two spins have 0.21 and 0.35 states per eV and atom, with root-mean-square velocities of 3.70 and 2.53 × 10⁵ m/s. With one relaxation time, the current's spin polarisation is 13%, in favour of the majority spin.", "The remaining notes are on the crystal's structure and ground state.", "The magnetic order is undecided, since no order with opposed spins was tried."]}, "run_times": {"this_property": ["r²SCAN single point with band energies, 3 runs (13 atoms, 192 k-points, spin-polarised): from 71 s (bands at 40 k-points) to 2.9 min (bands at 320 k-points) on 16 vCPUs (AMD EPYC), summing to 6.0 min.", "BoltzTraP2, band interpolation and Boltzmann transport, 2 runs (13 atoms): 3 s (12 bands, 105 irreducible k-points) and 4 s (10 bands, 40 irreducible k-points) on 4 vCPUs (AMD EPYC).", "Together these used 96 vCPU-minutes."]}}